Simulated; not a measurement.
{"formula": "Ag3PS4", "space_group": "Pmn2_1", "property": "barrier to an ion's migration", "of": {"ion": "Ag", "charge": 1, "mechanism": "vacancy", "path": "the easiest"}, "method": {"name": "HSE06 in a supercell, on paths from nudged elastic bands in the learned potential PET-MAD", "program": "The DFT code, with UPET 0.3.1 and ASE 3.30 for the paths", "known_error": "In our tests on 21 barriers of charged defects in insulators, nearly all of them vacancies, HSE06 missed the measured one by 0.16 eV on average and was too low in 17, where r²SCAN missed by 0.13 eV."}, "notes": ["The barrier is the least energy, above the lowest form of one isolated vacancy, at which the hops that were found join into an endless path. The energy to make the vacancy, its binding to other defects, and zero-point motion are left out.", "The supercell has 64 atoms and repeats every 12.2 Å, with the crystal's lattice held. The vacancy is made by removing Ag⁺, against a uniform background charge, so no polaron goes with it. The lattice is r²SCAN's, and HSE06's own could give another barrier. The potential has no notion of charge, so its own energies may be those of another charge.", "The potential's own values and the size corrections come from structures that the learned potential PET-MAD relaxed and DFT didn't. The potential was trained on r²SCAN, and has no notion of charge.", "Each energy has its own size correction, for the strain between the defect and its periodic copies, which the potential finds in a cell of 256 atoms.", "HSE06 samples the supercell's whole zone with one special k-point.", "An element's sites are numbered in the order in which the structure lists them.", "Fixed settings of the search for hops, unless a run says otherwise: BFGS relaxes the defect's forms to 0.015 eV/Å or for 150 steps, whichever comes first. A band starts with 5 to 9 images between its ends, and has springs of 1 eV/Å² and the improved tangent. FIRE moves it to 0.3 eV/Å or for 25 steps, and then, with its top image climbing and looser limits for the others, to 0.04 eV/Å or for 80 steps. A band that passes a resting place is split there. A top image that hasn't settled is then moved on its own, by BFGS. A hop is given up if its ends relax to other places, if over 0.12 eV/Å is left on its top image, or if an atom jumps over 2.2 Å between images. In a larger cell BFGS relaxes each form and saddle to 0.01 eV/Å or for 110 steps, with a saddle kept from moving along its band. Any band still running 120 minutes into the search is stopped, and so is any relaxation at 180 minutes.", "Fixed settings of DFT's correction of a hop: it takes up to 10 quasi-Newton steps, which start from the potential's force constants and move no atom over 0.2 Å. They end once the next is predicted to change the energy by under 0.02 eV, or 0.06 after the last that is allowed, and that change is added. A saddle whose first forces reach 0.15 eV/Å (rms) is also tested by a step off it, if any step is left. HSE06 takes its own such steps after the semilocal functional's, from that one's geometry and force constants wherever it has settled the cell.", "The remaining notes are on the crystal's structure and ground state.", "r²SCAN puts Cu's and Ag's filled d levels too high, so such a compound's gap is typically 0.6 to 1.1 eV too narrow, and can close."], "caution": "Some of these results are doubtful; see the notes after them.", "structure": {"cell": {"a": 7.64, "b": 6.902, "c": 6.518}, "sites": [["Ag", "2a", 0, 0.1469, 0], ["Ag", "4b", 0.2245, 0.3006, 0.4476], ["P", "2a", 0, 0.806, 0.4711], ["S", "2a", 0, 0.0776, 0.6022], ["S", "2a", 0, 0.8084, 0.157], ["S", "4b", 0.2202, 0.6577, 0.5694]], "relaxed_in": "r²SCAN", "starting_structure": "a measured one from the Crystallography Open Database"}, "values": {"barrier_eV": 0.32, "path_crosses_the_crystal": "in the ac plane", "hops_calculated_in_DFT": [{"between": "Ag2 and Ag1", "length_Å": 3.55, "saddle_above_the_lowest_form_eV": 0.3}, {"between": "Ag2 and Ag1", "length_Å": 3.75, "saddle_above_the_lowest_form_eV": 0.32}], "energy_above_the_lowest_form_eV": {"Ag2": 0.0, "Ag1": 0.05}, "neighbours_of_the_moving_ion": {"at_the_limiting_saddle": "4 S at 2.46 to 2.76 Å, 1 more S at 3.08 Å and 2 P at 3.16 to 3.34 Å", "nearest_other_atom_there": "S at 3.66 Å", "nearest_S_there_had_they_not_moved": "2.22 to 2.91 Å", "nearest_S_when_it_is_on_its_lattice_site": "4 at 2.55 to 2.64 Å"}, "size_correction_in_the_barrier_eV": 0.0, "by_the_learned_potential_alone": {"barrier_eV": 0.27, "energies_along_the_limiting_hop_without_size_correction_eV": [0.0, 0.08, 0.16, 0.23, 0.26, 0.24, 0.17, 0.09, 0.04], "limiting_hop_bows_by_Å": 0.5}}, "ground_state": {"method": "r²SCAN", "program": "dft", "energy_above_hull_meV_per_atom": 0, "magnetic_order": "none"}, "notes_on_the_results": {"notes": ["As the potential relaxes it, without DFT, the vacancy is lowest at Ag2. It is 0.01 eV higher at Ag1.", "For comparison, r²SCAN by the DFT code puts the limiting saddle 0.31 eV above the same form of the vacancy, with the same correction for the cell's size, where HSE06 has 0.32.", "On the vacancy as r²SCAN had relaxed it, HSE06 found forces of 0.16 eV/Å (rms), and took 1 step, which moved atoms by up to 0.06 Å. On the saddle as r²SCAN had relaxed it, HSE06 found forces of 0.16 eV/Å (rms), and took 1 step, which moved atoms by up to 0.07 Å.", "HSE06's barrier was sought only for the easiest path. In the semilocal functional, the easiest path takes 0.31 eV, and joining hops into one network in all three directions takes 0.42 eV, by a calculation that rests partly on structures which only the potential relaxed.", "In the supercell the potential has 0.26 eV for the saddle that limits its own easiest path, and on the same structures, with no atom moved, a second potential, PET-OMat, has 0.29 eV.", "The search follows a limited number of forms and hops, and can miss a lower path. Of 11 candidate hops, 9 were followed to a saddle."]}, "run_times": {"this_property": ["HSE06 single point, 11 runs: from 25 s (16 atoms, 3×3×3 k-mesh) to 71 s (63 atoms, 1 k-point, charged cell) on 16 vCPUs (AMD EPYC), summing to 12 min.", "r²SCAN single point, 13 runs: from 15 s (16 atoms, 3×3×3 k-mesh) to 29 s (63 atoms, 1 k-point, charged cell) on 4 vCPUs (Intel Xeon), summing to 5.6 min.", "The learned potential PET-MAD, relaxations and nudged elastic bands for a vacancy's hops (63 atoms, at least 9 paths, minima and saddles relaxed again with 255 atoms): 4.0 min on 16 vCPUs (Intel Xeon).", "The learned potential PET-MAD, finite-difference Hessian to precondition DFT's steps, 4 runs (63 atoms): 34 to 37 s each on 4 vCPUs (Intel Xeon), summing to 2.4 min.", "Together these used 4.7 vCPU-hours."]}}